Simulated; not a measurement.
{"formula": "FeRhPt2", "space_group": "P4/mmm", "property": "relaxed structure and formation energy", "method": {"name": "r²SCAN", "program": "our DFT code", "known_error": "On magnetic metals in our tests, it missed measured formation enthalpies by 0.08 eV per atom and volumes by 2% on average. Its competing phases and elements may have used any of our builds. Put on one zero, their energies agreed within 0.13 meV per atom in nine of ten, but about one magnetic run in fifty ended in another state."}, "notes": ["A learned potential took the relaxation's first steps, and DFT finished it. No distortion of lower symmetry was looked for, except any that an order of spins or orbitals brings, so the crystal may be unstable against one.", "The values with spin–orbit coupling rest on a further run, with no atom moved and the spins started along c. All the others leave it out. In our tests on six compounds, our DFT code and VASP differed by 0.01 eV per atom on average in the coupling's effect on the formation energy.", "The hull is built from a list of measured and predicted phases of these elements, in the same method. Most of those were relaxed by a learned potential and then loosely by DFT, which in a few left the potential's cell as it was.", "In our tests the cohesive energies of 22 transition metals missed by 0.4 eV per atom on average, and a compound carries its elements' errors in proportion.", "The states at the Fermi level are averaged over about 0.1 eV.", "The formation energy is relative to ferromagnetic bcc Fe, fcc Rh and fcc Pt.", "r²SCAN puts the magnetic metals Cr, Fe and Co too low in energy beside many of their compounds, so one that has been made can seem unstable, most of all where that element is among its competing phases. In our tests, the formation energies of CoSb, Co₂P, Zr₂Co, HfCo₂, FeGe, FeSi and Cr₃Si lay about 0.1 to 0.2 eV per atom above measured ones, but those of Pt's alloys with Cr or Fe (CrPt₃, FePt, FePt₃ and Fe₃Pt) lay about as far below.", "The magnetic orders were compared without spin–orbit coupling, which is strong on Rh, and can change which is lowest.", "r²SCAN can give a metal moments that are too large, or that the real one lacks, and can choose the wrong order."], "values": {"formation_energy_eV_per_atom": -0.196, "energy_above_hull_meV_per_atom": 74, "cohesive_energy_eV_per_atom": 5.56, "band_gap_eV": 0.0, "states_at_fermi_level_per_eV_per_atom": 0.66, "unenhanced_sommerfeld_coefficient_mJ_per_K2_per_mol_of_atoms": 1.57, "density_g_per_cm3": 15.91, "volume_Å3_per_atom": 14.33, "magnetic_order": "ferromagnetic", "kind_of_order_is_decided_in_this_method": true, "net_moment_μB_per_formula_unit": 5.07, "formation_energy_with_spin_orbit_eV_per_atom": -0.186, "band_gap_with_spin_orbit_eV": 0.0, "states_at_fermi_level_with_spin_orbit_per_eV_per_atom": 0.71, "dimensions_of_bonding": 3, "is_polar": false, "nearest_neighbours_Å": {"Fe–Pt": 2.68, "Rh–Rh": 2.71}, "neighbours": {"Fe": "8 Pt at 2.68 Å and 4 Fe at 2.71 Å [cuboctahedron]", "Rh": "4 Rh at 2.71 Å and 8 Pt at 2.79 Å [cuboctahedron]", "Pt": "4 Fe at 2.68 Å, 4 Pt at 2.71 Å and 4 Rh at 2.79 Å [cuboctahedron]"}, "shortest_distances_of_other_pairs_Å": {"Fe–Rh": 3.89}, "lowest_mixture_of_other_formulas": [{"formula": "Fe2Rh3Pt3", "space_group": "Pmmm", "share_of_atoms": 0.667, "formation_energy_eV_per_atom": -0.242, "structure_is_from": "Alexandria"}, {"formula": "FePt3", "space_group": "Pm-3m", "share_of_atoms": 0.333, "formation_energy_eV_per_atom": -0.297, "structure_is_from": "the Materials Project"}], "energy_above_that_mixture_meV_per_atom": 65}, "structure": {"cell": {"a": 2.714, "c": 7.777}, "sites": [["Fe", "1a", 0, 0, 0], ["Rh", "1b", 0, 0, 0.5], ["Pt", "2h", 0.5, 0.5, 0.2404]], "relaxed_in": "r²SCAN", "before_relaxation": {"source": "a calculated one from the Alexandria database", "space_group": "P4/mmm", "cell": {"a": 2.746, "c": 7.676}, "sites": [["Fe", "1a", 0, 0, 0], ["Rh", "1b", 0, 0, 0.5], ["Pt", "2h", 0.5, 0.5, 0.2388]]}}, "notes_on_the_results": {"notes": ["The crystal lies 74 meV per atom above another structure of this formula, one from OQMD in space group P4/mmm too but with its atoms arranged differently. That structure has a formation energy of −0.270 eV per atom and 14.3 Å³ per atom, and is listed with 4 atoms in its primitive cell. On its own mesh of k-points, that structure's gap is zero in r²SCAN."]}, "run_times": {"relaxation_and_ground_state": ["The learned potential PET-OMat, first guess at the structure, which DFT may not use (4 atoms): 6 s on 4 vCPUs (AMD EPYC).", "Our DFT code, r²SCAN single point, 15 runs: from 9 s (4 atoms, 588 k-points, spin-polarised, light settings) to 57 s (8 atoms, 400 k-points, spin-polarised, light settings) on 4 vCPUs (Intel Xeon), summing to 5.8 min.", "Our DFT code, r²SCAN single point, 4 runs (spin-polarised): from 17 s (16 atoms, 192 k-points, light settings) to 63 s (16 atoms, 1,156 k-points) on 16 vCPUs, summing to 2.4 min.", "Our DFT code, r²SCAN relaxation (4 atoms, 726 k-points, spin-polarised, 5 steps): 17 s on 4 vCPUs (Intel Xeon).", "Our DFT code, r²SCAN relaxation, 5 runs (spin-polarised): from 17 s (4 atoms, 4,624 k-points, 5 steps) to 42 s (16 atoms, 196 k-points, 5 steps) on 16 vCPUs (Intel Xeon), summing to 2.0 min.", "Our DFT code, r²SCAN single point (16 atoms, 320 k-points, spin-polarised, light settings): 22 s on 16 vCPUs (Intel Xeon).", "Our DFT code, r²SCAN single point with band energies (4 atoms, 4,624 k-points, bands at 333 k-points, spin-polarised): 14 s on 16 vCPUs (Intel Xeon).", "Our DFT code, r²SCAN single point with density of states (4 atoms, 2,250 k-points, spin-polarised): 37 s on 4 vCPUs (Intel Xeon).", "Our DFT code, r²SCAN+SOC single point with density of states (4 atoms, 2,250 k-points): 40 s on 16 vCPUs (Intel Xeon).", "Together these used 2.0 vCPU-hours."]}}